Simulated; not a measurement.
{"formula": "ScIrGe", "space_group": "P-62m", "property": "electric field gradients and quadrupole couplings", "method": {"name": "r²SCAN", "program": "dft", "known_error": "These runs use's own PAW data, which differ from the ground state's."}, "notes": ["The gradients are for atoms at rest. Vzz is the tensor's principal value of largest size. A coupling is the size of eQVzz/h, for the isotope's tabulated quadrupole moment Q (Stone, IAEA, INDC(NDS)-0833, 2021). A site's number counts its element's sites in the structure's order.", "Spin–orbit coupling is left out, which can move the gradients at and beside Ir. In our tests it moved some heavy elements' by next to nothing, and Bi's in Bi₂Se₃ by over half."], "caution": "Some of these results are doubtful; see the notes after them.", "values": {"sites": {"Sc": {"Vzz_1e21_V_per_m2": -1.01, "asymmetry": 0.35, "isotope": "45Sc", "quadrupole_coupling_size_MHz": 5.37, "highest_NQR_line_MHz": 1.14}, "Ir": {"Vzz_1e21_V_per_m2": 11.3, "asymmetry": 0.16, "Vzz_axis": "along c", "isotope": "191Ir", "quadrupole_coupling_size_MHz": 222, "highest_NQR_line_MHz": 112}, "Ge1": {"Vzz_1e21_V_per_m2": -4.44, "asymmetry": 0.0, "isotope": "73Ge", "quadrupole_coupling_size_MHz": 21.0, "highest_NQR_line_MHz": 3.5}, "Ge2": {"Vzz_1e21_V_per_m2": -3.27, "asymmetry": 0.0, "isotope": "73Ge", "quadrupole_coupling_size_MHz": 15.5, "highest_NQR_line_MHz": 2.59}}}, "structure": {"cell": {"a": 6.638, "c": 3.868}, "sites": [["Sc", "3f", 0.4184, 0, 0], ["Ir", "3g", 0.7544, 0, 0.5], ["Ge", "1a", 0, 0, 0], ["Ge", "2d", "1/3", "2/3", 0.5]], "relaxed_in": "r²SCAN", "starting_structure": "a calculated one from the Open Quantum Materials Database"}, "ground_state": {"method": "r²SCAN", "program": "dft", "energy_above_hull_meV_per_atom": 6, "magnetic_order": "none"}, "notes_on_the_results": {"notes": ["By Löwdin's projections in the DFT code, Ir's d orbitals hold 8.08 electrons, and dxy + dx²−y² − (dxz + dyz)/2 − dz² is −0.17, with z along the axis of Vzz. These counts move charge from anions to cations, so they compare only between sites with like neighbours, and to about 0.03 electron. A positive imbalance makes Vzz more positive, but uneven p orbitals, which aren't counted, often outweigh it.", "The gradient at Ir is less sure than the known error says.", "At Sc, Ge1 and Ge2, a coarser mesh of k-points may change the gradient by up to a quarter, or by 0.04 × 10²¹ V/m² where it is small.", "The remaining notes are on the crystal's structure and ground state.", "The crystal lies 6 meV per atom above another structure of this formula, one from the Materials Project in space group Pnma."]}, "run_times": {"this_property": ["r²SCAN single point with electric field gradients (9 atoms, 3,087 k-points): 2.3 min on 4 vCPUs (Intel Xeon).", "r²SCAN single point with electric field gradients on a coarser k-mesh as a check (9 atoms, 1,700 k-points): 84 s on 4 vCPUs (Intel Xeon).", "r²SCAN single point (9 atoms, 832 k-points): 29 s on 4 vCPUs (AMD EPYC).", "Together these used 17 vCPU-minutes."]}}